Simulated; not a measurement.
{"material": "amorphous Hf₇₄Ta₁₈Ge₈ oxide", "family": "optical oxide films and glasses", "design": {"base": "Hf", "second": "Ta", "second_percent": 18, "third": "Ge", "third_percent": 8, "fourth": null, "fourth_percent": 0}, "nominal_atomic_percent": {"Ge": 2.59, "Hf": 23.95, "O": 67.64, "Ta": 5.83}, "method": "One cell of this glass, which learned potentials quenched from the melt and DFT then relaxed. One cell's values scatter about the glass's. Springs kept the hot anions from pairing. So fast a quench leaves more disorder than a real glass has, and the composition may really crystallise or unmix. VASP then calculated the cells in r²SCAN+rVV10 at one k-point, without spin. A learned potential proposes how the ions follow a strain or a field, and directions in which it slides are pinned. That can leave one cell's modulus a fifth too high. The moduli are Voigt's averages, an upper bound. Neighbours are counted within 1.32 times the cation's usual distance to its three nearest anions, and their means are over the cations. The mean bond length averages each kind of bond's median. The formation energy is from the elements' crystals and molecules, with no correction. The electrons' responses are plain r²SCAN's. The spectrum is of independent electrons on a finer mesh, with the empty bands raised by HSE06's shift. Tauc's line is fitted where α is 30,000 to 200,000 per cm, and no gap is given where it ends well below the cells' lowest transitions. The index is at 633 nm, from ε∞ in a finite field, with that spectrum's dispersion.", "check_against_measurements": {"summary": "Against measurements on dense films and bulk glasses of oxides and oxynitrides, this method's mean error, and its root-mean-square error in a change, were: density 1% low and 5% (45 cases); Young's modulus 18% low and 21% (29 cases); index 1% high and 3% (34 cases); dielectric constant κ 3% low and 37% (76 cases); Tauc gap 13% low and 23% (31 cases, and 1 with no value). Over amorphous materials of all sorts, they were 1% high and 2% for 50 bond lengths, and 1% high and 13% for 53 coordination numbers. No formation energy or thermal conductivity was compared.", "properties": {"density": {"bar": "met", "least_change_taken_as_resolved": "12%"}, "Young's modulus": {"bar": "missed, with an error in a change of 21% (23% among films), against a bar of 11% and 64% for predicting no change", "least_change_taken_as_resolved": "26%"}, "refractive index": {"bar": "missed, with an error in a change of 4.1% among films, against a bar of 3.5% and 19% for predicting no change", "least_change_taken_as_resolved": "7%"}, "dielectric constant κ": {"bar": "missed, with an error in a change of 37% (45% among films), against a bar of 15% and 90% for predicting no change", "least_change_taken_as_resolved": "57%"}, "Tauc gap": {"bar": "missed, with an error in a change of 23%, against a bar of 9% and 39% for predicting no change", "least_change_taken_as_resolved": "26%"}, "mean bond length": {"bar": "missed, with an error in a change of 2.7% among films, against a bar of 2% and 22% for predicting no change", "least_change_taken_as_resolved": "4%"}, "mean coordination number": {"bar": "missed, with an error in a change of 13% (15% among films), against a bar of 10% and 69% for predicting no change", "least_change_taken_as_resolved": "17%"}}}, "atoms_in_the_cell": {"Ge": 2, "Hf": 25, "O": 69, "Ta": 6}, "density_g_per_cm3": 8.632, "youngs_modulus_gpa": 136.766, "mean_coordination": 6.182, "mean_bond_length_angstrom": 2.068, "formation_energy_ev_per_atom": -3.466, "bulk_modulus_gpa": 117.092, "shear_modulus_gpa": 52.388, "failures": [], "structure_from_the_learned_potential": {"cubic_cell_side_angstrom": 10.986, "positions_angstrom": {"Ge": [[5.163, 8.776, 3.622], [3.37, 9.012, 1.014]], "Hf": [[1.043, 8.113, 2.983], [8.702, 1.665, 0.283], [10.344, 5.281, 9.892], [9.474, 5.045, 2.14], [8.525, 10.216, 2.784], [6.89, 1.039, 8.137], [7.321, 4.612, 9.935], [5.606, 0.029, 0.22], [6.31, 5.862, 4.23], [6.581, 8.561, 6.484], [10.824, 8.602, 9.429], [8.888, 6.709, 6.947], [10.784, 1.109, 8.229], [2.373, 10.368, 5.749], [8.739, 3.439, 6.94], [3.227, 6.849, 6.14], [1.093, 3.069, 1.836], [3.582, 1.575, 8.012], [10.228, 9.502, 5.891], [2.309, 6.616, 10.229], [5.291, 6.957, 9.07], [5.387, 0.467, 5.159], [3.486, 9.442, 8.84], [0.305, 5.666, 4.889], [1.53, 3.988, 7.588]], "O": [[6.518, 6.448, 10.616], [5.651, 4.96, 8.631], [9.301, 2.477, 5.182], [0.494, 0.696, 5.982], [9.03, 8.652, 10.346], [1.099, 3.518, 5.55], [9.672, 5.058, 5.975], [9.183, 10.508, 4.587], [0.814, 1.444, 3.197], [3.504, 6.516, 8.208], [4.743, 5.336, 5.787], [10.554, 3.26, 7.873], [5.148, 8.722, 8.024], [3.584, 10.345, 10.809], [6.394, 1.668, 4.008], [0.538, 9.931, 10.836], [7.965, 8.42, 2.058], [7.085, 3.093, 8.302], [3.532, 3.56, 7.32], [4.997, 0.31, 8.985], [7.98, 5.517, 3.213], [10.961, 4.277, 0.728], [5.511, 2.007, 6.848], [10.769, 6.485, 2.958], [8.9, 3.471, 10.372], [4.024, 7.943, 10.429], [3.529, 1.054, 5.853], [10.876, 3.944, 3.396], [2.813, 8.707, 6.709], [1.23, 1.499, 0.666], [1.537, 5.76, 6.55], [6.454, 9.211, 10.779], [1.841, 8.337, 9.208], [2.043, 6.885, 4.357], [0.33, 6.885, 10.718], [7.155, 0.97, 10.14], [0.987, 9.408, 4.653], [7.469, 7.025, 5.394], [2.089, 9.87, 2.141], [2.506, 10.851, 7.852], [7.231, 0.486, 1.621], [3.853, 2.546, 9.858], [6.449, 10.648, 6.651], [6.543, 9.789, 4.144], [5.013, 1.766, 1.346], [10.3, 6.935, 8.417], [10.05, 1.001, 9.998], [8.672, 5.116, 8.42], [4.807, 9.524, 1.928], [10.403, 7.473, 5.586], [3.815, 5.282, 10.719], [8.589, 8.838, 6.865], [1.315, 4.969, 9.33], [6.166, 3.729, 0.388], [8.808, 1.309, 7.51], [2.362, 7.563, 1.322], [8.289, 3.049, 1.949], [8.81, 5.928, 0.31], [5.479, 7.174, 2.955], [4.974, 7.858, 5.309], [3.995, 10.056, 4.418], [2.934, 3.631, 1.725], [7.024, 4.246, 5.923], [5.689, 4.12, 3.115], [10.788, 10.003, 7.868], [1.639, 2.079, 8.351], [6.996, 7.136, 7.909], [9.735, 0.614, 1.715], [10.5, 9.369, 2.402]], "Ta": [[5.47, 4.013, 7.002], [7.685, 7.888, 0.317], [0.065, 2.16, 4.788], [6.455, 2.631, 2.405], [0.566, 10.86, 1.39], [4.223, 3.569, 0.32]]}}, "structure_relaxed_by_dft": {"cubic_cell_side_angstrom": 10.935, "positions_angstrom": {"Ge": [[5.131, 8.768, 3.58], [3.338, 8.977, 0.981]], "Hf": [[1.021, 8.067, 2.972], [8.671, 1.653, 0.267], [10.296, 5.17, 9.795], [9.434, 5.005, 2.1], [8.476, 10.19, 2.796], [6.873, 1.015, 8.097], [7.285, 4.603, 9.9], [5.545, 0.036, 0.198], [6.262, 5.835, 4.178], [6.542, 8.528, 6.46], [10.744, 8.516, 9.397], [8.833, 6.664, 6.896], [10.781, 1.092, 8.208], [2.349, 10.359, 5.706], [8.712, 3.419, 6.941], [3.22, 6.827, 6.1], [1.106, 3.028, 1.828], [3.573, 1.569, 7.983], [10.184, 9.469, 5.877], [2.274, 6.574, 10.222], [5.271, 6.941, 9.053], [5.369, 0.499, 5.131], [3.412, 9.353, 8.747], [0.303, 5.635, 4.867], [1.543, 3.984, 7.557]], "O": [[6.459, 6.407, 10.614], [5.635, 4.957, 8.592], [9.223, 2.459, 5.175], [0.483, 0.701, 5.981], [8.945, 8.621, 10.29], [1.077, 3.468, 5.552], [9.645, 5.016, 5.948], [9.161, 10.526, 4.58], [0.826, 1.391, 3.178], [3.504, 6.529, 8.158], [4.72, 5.308, 5.726], [10.51, 3.32, 7.944], [5.127, 8.704, 7.988], [3.532, 10.318, 10.721], [6.402, 1.706, 4.019], [0.547, 9.815, 10.803], [7.917, 8.389, 2.083], [7.033, 3.064, 8.276], [3.539, 3.559, 7.3], [4.981, 0.328, 8.936], [7.933, 5.499, 3.16], [10.911, 4.204, 0.709], [5.518, 1.999, 6.786], [10.72, 6.428, 2.942], [8.873, 3.441, 10.284], [3.972, 7.926, 10.386], [3.509, 1.089, 5.84], [10.828, 3.888, 3.384], [2.791, 8.693, 6.673], [1.286, 1.473, 0.649], [1.538, 5.737, 6.515], [6.383, 9.148, 10.728], [1.796, 8.234, 9.134], [2.04, 6.868, 4.335], [0.289, 6.812, 10.682], [7.149, 0.909, 10.086], [0.971, 9.376, 4.633], [7.419, 6.993, 5.353], [2.083, 9.813, 2.149], [2.459, 10.821, 7.818], [7.191, 0.521, 1.619], [3.851, 2.552, 9.828], [6.425, 10.599, 6.608], [6.523, 9.785, 4.098], [4.964, 1.748, 1.358], [10.259, 6.856, 8.36], [10.056, 0.975, 9.98], [8.588, 5.092, 8.358], [4.777, 9.518, 1.897], [10.353, 7.436, 5.546], [3.848, 5.283, 10.664], [8.542, 8.798, 6.832], [1.35, 4.944, 9.305], [6.176, 3.658, 0.379], [8.808, 1.312, 7.505], [2.328, 7.515, 1.315], [8.286, 3.038, 1.937], [8.758, 5.868, 0.272], [5.43, 7.154, 2.903], [4.945, 7.838, 5.266], [3.97, 10.042, 4.393], [2.926, 3.647, 1.744], [7.027, 4.262, 5.904], [5.645, 4.11, 3.053], [10.734, 9.944, 7.853], [1.645, 2.095, 8.34], [6.967, 7.104, 7.881], [9.693, 0.616, 1.71], [10.431, 9.324, 2.416]], "Ta": [[5.468, 3.999, 6.968], [7.627, 7.844, 0.347], [0.03, 2.144, 4.741], [6.444, 2.601, 2.377], [0.569, 10.807, 1.383], [4.221, 3.568, 0.346]]}}, "run_times": ["melt and quench on the learned potential PET-MAD-S 1.6 (with VASP's single points, to correct its pressure), 6 runs (99 to 102 atoms): 7,184 to 9,713 s each on 4 vCPUs (AMD EPYC).", "r²SCAN+rVV10 relaxation in VASP, 6 runs (99 to 102 atoms): 444 to 2,945 s each on 16 vCPUs (AMD EPYC, Intel Xeon).", "r²SCAN response to a field in VASP, 4 runs (99 to 102 atoms): 1,216 to 2,168 s each on 16 vCPUs (AMD EPYC).", "r²SCAN+rVV10 force constants in VASP, 4 runs (99 to 102 atoms): 700 to 3,283 s each on 16 vCPUs (AMD EPYC).", "r²SCAN+rVV10 elastic constants in VASP, 6 runs (99 to 102 atoms): 1,447 to 2,281 s each on 16 vCPUs (AMD EPYC).", "HSE06 levels in VASP, 4 runs (99 to 102 atoms): 168 to 355 s each on 16 vCPUs (AMD EPYC, Intel Xeon).", "r²SCAN optical spectrum in VASP, 4 runs (99 to 102 atoms): 541 to 974 s each on 16 vCPUs (AMD EPYC)."]}